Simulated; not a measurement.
{"formula": "Sn4OS3", "space_group": "Pmn2_1", "property": "Mössbauer parameters", "of": {"nucleus": "119Sn"}, "method": {"name": "r²SCAN+rVV10", "program": "dft", "known_error": "In our tests its isomer shifts missed 27 measured ones by 0.12 mm/s on average, and its splittings were typically a quarter off, and too large for tin(II)."}, "notes": ["The parameters are for atoms at rest. Velocities are for the γ ray of 23.87 keV. The splitting has the sign of eQVzz, for the excited level's tabulated quadrupole moment Q of −132 mb (Stone, IAEA, INDC(NDS)-0833, 2021). A site's number counts its element's sites in the structure's order.", "The isomer shift is against CaSnO₃ or SnO₂, from the density at the nucleus by a straight line that is fitted to the measured shifts of 27 sites. How well it ranks similar crystals hasn't been tested.", "Spin–orbit coupling is left out, which can move the gradients at and beside Sn. In our tests it moved some heavy elements' by next to nothing, and Bi's in Bi₂Se₃ by over half."], "caution": "The crystal's structure or ground state is in some doubt; see the notes after the results.", "values": {"sites": {"Sn1": {"isomer_shift_mm_per_s": 3.18, "quadrupole_splitting_mm_per_s": 1.06, "Vzz_1e21_V_per_m2": -12.7, "asymmetry": 0.15, "Vzz_axis": "at 27° to its shortest bond (to S)"}, "Sn2": {"isomer_shift_mm_per_s": 2.89, "quadrupole_splitting_mm_per_s": 2.04, "Vzz_1e21_V_per_m2": -22.6, "asymmetry": 0.75, "Vzz_axis": "at 41° to its shortest bond (to O)"}, "Sn3": {"isomer_shift_mm_per_s": 3.11, "quadrupole_splitting_mm_per_s": 1.34, "Vzz_1e21_V_per_m2": -16.0, "asymmetry": 0.24, "Vzz_axis": "at 51° to its shortest bond (to O)"}}, "mean_isomer_shift_mm_per_s": 3.07}, "structure": {"cell": {"a": 9.858, "b": 6.798, "c": 5.945}, "sites": [["Sn", "2a", 0, 0.1115, 0], ["Sn", "2a", 0, 0.7415, 0.4617], ["Sn", "4b", 0.1883, 0.7086, 0.9625], ["O", "2a", 0, 0.6445, 0.7957], ["S", "2a", 0, 0.1051, 0.5696], ["S", "4b", 0.2166, 0.3369, 0.0504]], "relaxed_in": "r²SCAN+rVV10", "starting_structure": "a calculated one from the Alexandria database"}, "ground_state": {"method": "r²SCAN+rVV10", "program": "dft", "energy_above_hull_meV_per_atom": 118, "magnetic_order": "none"}, "notes_on_the_results": {"notes": ["By Löwdin's projections, Sn1's valence shell holds 1.71 s and 1.86 p electrons, of which the p orbital along the axis of Vzz holds 0.69 electrons, and the two across it 0.59 each on average; Sn2's valence shell holds 1.65 s and 1.75 p electrons, of which the p orbital along the axis of Vzz holds 0.72 electrons, and the two across it 0.51 each on average; Sn3's valence shell holds 1.70 s and 1.70 p electrons, of which the p orbital along the axis of Vzz holds 0.69 electrons, and the two across it 0.51 each on average. These counts move charge from anions to cations, so they compare only between sites with like neighbours, and to about 0.03 electron. In our tests such counts followed large changes of a gradient, but not always those of about 10%. In a few test crystals an s electron was worth about +3.6 mm/s of shift, and a p electron −0.4.", "The remaining notes are on the crystal's structure and ground state.", "At its size, the gap in r²SCAN+rVV10 is typically 20 to 40% too narrow, by our tests, and can be under half the real one."]}, "run_times": {"this_property": ["r²SCAN+rVV10 single point with electric field gradients (16 atoms, 96 k-points): 38 s on 4 vCPUs (AMD EPYC).", "r²SCAN+rVV10 single point (16 atoms, 96 k-points): 64 s on 4 vCPUs (AMD EPYC).", "Together these used 6.8 vCPU-minutes."]}}